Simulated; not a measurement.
{"formula": "Nb3WTe6Se2", "space_group": "Imm2", "property": "band gap", "method": {"name": "HSE06, without phonons or spin–orbit coupling", "program": "dft", "known_error": "In our tests HSE06 left no gap in two magnets that are measured to have one of about 1 eV or more."}, "notes": ["The calculation keeps the crystal's symmetry, so it could miss a gap that needs orbitals or charges to order, or atoms to pair.", "Spin–orbit coupling, which is left out, can open a gap in a partly filled 4d or 5d shell.", "An atomic sphere holds only a third to three quarters of a 4d or 5d ion's spin.", "The remaining notes are on the crystal's structure and ground state.", "r²SCAN+rVV10 can give a metal moments that are too large, or that the real one lacks, and can choose the wrong order."], "caution": "The crystal's structure or ground state is in some doubt; see the notes after the results.", "values": {"band_gap_eV": 0.0, "sizes_of_the_largest_moments_within_atomic_spheres_μB": {"Nb": 0.6}}, "structure": {"cell": {"a": 3.604, "b": 27.034, "c": 6.245}, "sites": [["Nb", "2a", 0, 0, 0], ["Nb", "4d", 0, 0.2494, 0.0238], ["W", "2b", 0, 0.5, 0.0451], ["Te", "4d", 0, 0.182, 0.3591], ["Te", "4d", 0, 0.3191, 0.3554], ["Te", "4d", 0, 0.4356, 0.6988], ["Se", "4d", 0, 0.0606, 0.682]], "relaxed_in": "r²SCAN+rVV10", "starting_structure": "a calculated one, made by putting other elements into a structure from the Materials Project or the Crystallography Open Database and relaxing it with the learned potential PET-OMat"}, "ground_state": {"method": "r²SCAN+rVV10", "program": "dft", "energy_above_hull_meV_per_atom": 51, "band_gap_eV": 0.0, "band_gap_with_spin_orbit_eV": 0.0, "magnetic_order": "antiferromagnetic", "kind_of_order_is_decided_in_this_method": false}, "notes_on_the_results": {"notes": ["The remaining notes are on the crystal's structure and ground state.", "The magnetic order is undecided, since the lowest states are too close to rank with confidence.", "In its magnetic order, a distortion shifts atoms by up to 0.01 Å, which is averaged out in the structure that is given."]}, "run_times": {"this_property": ["HSE06 single point with band energies, 2 runs (24 atoms, 20 k-points, bands at 9 k-points, spin-polarised): 3.0 to 5.0 min each on 32 vCPUs (AMD EPYC).", "PBEsol+U single point, 7 runs (24 atoms, 10 k-points, spin-polarised): 24 to 41 s each on 4 vCPUs (AMD EPYC), summing to 4.2 min.", "PBEsol+U search for the lowest filling of the orbitals (24 atoms, 10 k-points, spin-polarised, light settings): 3.4 min on 16 vCPUs (AMD EPYC).", "Together these used 5.4 vCPU-hours."]}}